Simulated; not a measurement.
{"formula": "IrPd2Zn4", "space_group": "I4/mmm", "property": "Bader charges", "method": {"name": "r²SCAN, with Bader's analysis of the density", "program": "our DFT code", "known_error": "In our tests on over 100 crystals, our DFT code's and VASP's mean charges of an element differed by 0.01 e in the median, and by about 0.3 e at most, in perchlorates, where our DFT code's match a calculation with all the electrons."}, "notes": ["A Bader charge is not an oxidation state: in a salt it's usually smaller, and in an alloy it also counts how the atoms share the space.", "Our own script averages the atoms' charges, and gives any maximum of the density on a bond between two like atoms of a non-metal or metalloid to those atoms.", "Electrons between the atoms, as in an electride, count as an atom's unless the density has a maximum there.", "The values leave out spin–orbit coupling."], "structure": {"cell": {"a": 5.829, "c": 6.248}, "sites": [["Ir", "2a", 0, 0, 0], ["Pd", "4c", 0, 0.5, 0], ["Zn", "8f", 0.25, 0.25, 0.25]], "relaxed_in": "r²SCAN", "starting_structure": "a calculated one from the Alexandria database"}, "values": {"mean_charges_e": {"Ir": -0.94, "Pd": -0.48, "Zn": 0.47}, "mean_basin_volumes_Å3": {"Ir": 20.2, "Pd": 17.6, "Zn": 12.7}}, "ground_state": {"method": "r²SCAN", "program": "our DFT code", "energy_above_hull_meV_per_atom": 26, "magnetic_order": "none"}, "run_times": {"this_property": ["Our DFT code, r²SCAN single point with Bader charges (7 atoms, 864 k-points): 22 s on 4 vCPUs (AMD EPYC)."]}}